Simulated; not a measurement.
{"formula": "C22H28F2O9", "space_group": "C2", "property": "band gap under pressure", "method": {"name": "r²SCAN+rVV10, from cells of slightly less and more volume with the shape and atoms relaxed, at 0 K", "program": "dft", "known_error": "In our tests of r²SCAN on nine mostly stiff crystals without moments, the gap's dE/d ln V was on average 1.0 eV from the measured one and its dE/dP 7 meV per GPa, though a soft crystal's error per GPa can be many times that."}, "notes": ["Its molecules, chains or layers are only weakly bound to one another, so the modulus, and any slope per GPa, is rough.", "The remaining notes are on the crystal's structure and ground state.", "In a crystal of molecules, the gap in r²SCAN+rVV10 was typically 35 to 45% narrower than by G₀W₀ in our tests."], "values": {"gap_slope_with_pressure_meV_per_GPa": -143, "gap_slope_with_log_volume_eV": 1.87, "least_direct_gap_slope_with_log_volume_eV": 1.84, "hydrostatic_bulk_modulus_GPa": 13.1}, "structure": {"cell": {"a": 29.071, "b": 5.222, "c": 7.194, "beta": 95.2}, "sites": [["C", "4c", 0.0561, 0.0266, 0.7431], ["C", "4c", 0.0809, 1, 0.5659], ["C", "4c", 0.0965, 0.0697, 0.891], ["C", "4c", 0.1109, 0.8306, 1.0023], ["C", "4c", 0.1196, 0.197, 0.6033], ["C", "4c", 0.1574, 0.1755, 0.4768], ["C", "4c", 0.1592, 0.3526, 0.3325], ["C", "4c", 0.1893, 0.9749, 0.4923], ["C", "4c", 0.1924, 0.3348, 0.206], ["C", "4c", 0.2231, 0.9551, 0.368], ["C", "4c", 0.224, 0.1371, 0.2285], ["H", "4c", 0.0023, 0.1929, 0.3421], ["H", "4c", 0.0098, 0.418, 0.9014], ["H", "4c", 0.0358, 0.8564, 0.7713], ["H", "4c", 0.0509, 0.683, 0.0732], ["H", "4c", 0.0638, 0.9518, 0.2977], ["H", "4c", 0.0879, 0.2208, 0.9883], ["H", "4c", 0.0966, 0.8089, 0.5616], ["H", "4c", 0.1038, 0.3881, 0.5877], ["H", "4c", 0.1155, 0.6687, 0.9082], ["H", "4c", 0.1341, 0.5069, 0.3184], ["H", "4c", 0.1441, 0.8678, 0.0814], ["H", "4c", 0.1883, 0.8361, 0.6041], ["H", "4c", 0.1944, 0.4703, 0.0935], ["H", "4c", 0.2485, 0.8033, 0.3788], ["O", "2a", 0, 0.5335, 0], ["O", "4c", 0.0269, 0.2461, 0.7282], ["O", "4c", 0.0519, 0.0458, 0.4032], ["O", "4c", 0.0788, 0.7674, 0.1331], ["O", "4c", 0.1354, 0.1494, 0.7939], ["F", "4c", 0.2424, 0.6226, 0.8887]], "relaxed_in": "r²SCAN+rVV10", "starting_structure": "a measured one from the Crystallography Open Database"}, "ground_state": {"method": "r²SCAN+rVV10", "program": "dft", "energy_above_hull_meV_per_atom": 217, "band_gap_eV": 4.09, "magnetic_order": "none"}, "notes_on_the_results": {"notes": ["With 2% less and more volume (steps of 0.02 in ln V), and the shape and atoms relaxed, the pressure changes by +0.29 and −0.24 GPa, which is a bulk modulus of 13.1 GPa. Each 1% of volume changes a by 0.30%, b by 0.52% and c by 0.15%, and the angles too.", "The r²SCAN+rVV10 gap changes by −38 meV when squeezed and by +37 meV when stretched, so dE/d ln V is 1.87 eV and dE/dP is −142.8 meV per GPa.", "The least direct gap changes by −37 meV when squeezed and by +36 meV when stretched, so its dE/d ln V is 1.84 eV and its dE/dP is −140.6 meV per GPa."]}, "run_times": {"this_property": ["r²SCAN+rVV10 relaxation in a fixed cell, 7 runs (61 atoms, 80 k-points): from 45 s (1 step) to 3.2 min (10 steps) on 16 vCPUs (Intel Xeon), summing to 14 min.", "r²SCAN+rVV10 single point with band energies, 3 runs (61 atoms, 25 k-points, bands at 29 k-points): 23 to 36 s each on 16 vCPUs (Intel Xeon), summing to 88 s.", "Together these used 4.2 vCPU-hours."]}}